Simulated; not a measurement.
{"formula": "BaP", "space_group": "C2/m", "property": "band gap under pressure", "method": {"name": "r²SCAN+rVV10, from cells of slightly less and more volume with the shape and atoms relaxed, at 0 K", "program": "dft", "known_error": "In our tests of r²SCAN on nine mostly stiff crystals without moments, the gap's dE/d ln V was on average 1.0 eV from the measured one and its dE/dP 7 meV per GPa, though a soft crystal's error per GPa can be many times that."}, "caution": "The crystal's structure or ground state is in some doubt; see the notes after the results.", "structure": {"cell": {"a": 11.118, "b": 4.471, "c": 4.966, "beta": 98.43}, "sites": [["Ba", "4i", 0.1281, 0, 0.227], ["P", "4i", 0.4173, 0, 0.3396]], "relaxed_in": "r²SCAN+rVV10", "starting_structure": "a calculated one from the Alexandria database"}, "values": {"gap_slope_with_pressure_meV_per_GPa": -48.6, "gap_slope_with_log_volume_eV": 1.91, "least_direct_gap_slope_with_log_volume_eV": 1.91, "hydrostatic_bulk_modulus_GPa": 39.3}, "ground_state": {"method": "r²SCAN+rVV10", "program": "dft", "energy_above_hull_meV_per_atom": 32, "band_gap_eV": 0.08, "magnetic_order": "none"}, "notes_on_the_results": {"notes": ["With 1% less and more volume (steps of 0.01 in ln V), and the shape and atoms relaxed, the pressure changes by +0.40 and −0.38 GPa, which is a bulk modulus of 39.3 GPa. Each 1% of volume changes a by 0.24%, b by 0.37% and c by 0.40%, and the angles too.", "The r²SCAN+rVV10 gap changes by −19 meV when squeezed and by +19 meV when stretched, so dE/d ln V is 1.91 eV and dE/dP is −48.6 meV per GPa.", "The gap stays direct, so the least direct gap has nearly the same slope.", "The remaining notes are on the crystal's structure and ground state.", "Another structure of this formula, one built by analogy with a form of SrP, in space group P-62m, lies 29 meV per atom below the crystal.", "In r²SCAN+rVV10, a gap as narrow as this crystal's is often half the real one, or less."]}, "run_times": {"this_property": ["r²SCAN+rVV10 relaxation in a fixed cell, 9 runs (4 atoms, 360 k-points): from 5 s (2 steps) to 10 s (4 steps) on 16 vCPUs (Intel Xeon), summing to 65 s.", "r²SCAN+rVV10 single point with band energies, 3 runs (4 atoms, 360 k-points): from 6 s (bands at 530 k-points) to 9 s (bands at 540 k-points) on 16 vCPUs (Intel Xeon), summing to 22 s.", "Together these used 23 vCPU-minutes."]}}